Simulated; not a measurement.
{"material": "amorphous Mg₀.₇Si₀.₃O₁.₃ on Si", "family": "amorphous insulators on silicon, germanium and other cubic channels", "design": {"channel": "Si", "host": "Mg", "guest": "Si", "share": 0.3, "nitrogen": 0}, "what": "one cell of amorphous Mg₀.₇Si₀.₃O₁.₃", "formula": "Mg38O70Si16", "method": "Quenched from the melt with the learned potential PET-MAD, which also gave the vibrations, and relaxed with its cell in r²SCAN (our DFT code). The gap with vibrations is from one snapshot, so its difference from the gap at rest is noisy. A gap is at Γ. It passes over one filled level for every 20 anions, and up to as many empty ones that are spread over fewer than ten atoms. The optical permittivity is from r²SCAN in VASP.", "check_against_measurements": {"summary": "This method failed its check, against internal photoemission from one group on 12 channels and photoemission from seven groups on silicon. Between channels, a change in the insulator's conduction edge over the channel's valence edge was 0.68 eV off (root mean square), where 0.5 was allowed and predicting no change gives 0.70. A change of insulator was 0.69 eV off for electrons, against 0.64, and 0.87 for holes, against 0.92. Without silica, both were about twice as far off as predicting no change. Against internal photoemission, the conduction edges of insulators other than silica lay 0.5 eV too low on silicon, on average, and 0.5 eV too high on germanium. Barriers for holes were 0.7 eV too high on average, and Al₂O₃'s and HfO₂'s on silicon 0.9 to 2.3 eV too high. Nine of the alloy channels weren't compared, SiGe among them. The channel's gap, which the barrier for electrons subtracts, is unchecked, as are the density, the permittivity and the bonds.", "properties": {}}, "caveats": ["By our own rule, a cell is partly crystallised if its cations' strongest Bragg peak is over half a perfect crystal's. Glassy ones have 0.15 to 0.4 of it, and some lie between.", "The hybrid's gaps of these glasses can miss those of real films by about 2 eV either way. Silica's is 9.9 eV against a measured 8.9 (Afanas'ev and Stesmans, 2000)."], "quench_ps": 14.7, "partly_crystallised": false, "density_g_cm3": 2.888, "optical_permittivity_zz": 2.616, "gap_ev": {"r2scan": 4.255, "hse06": 5.329, "dielectric_dependent_pbe0": 7.375, "dielectric_dependent_pbe0_with_vibrations": 7.224}, "cations": {"Mg": {"anions_around": 4.974, "median_bond_angstrom": 2.047}, "Si": {"anions_around": 4.0, "median_bond_angstrom": 1.635}}, "largest_force_left_ev_angstrom": 0.04, "structure_from_learned_potential": {"lattice_angstrom": [[11.267, 0.0, 0.0], [0.0, 11.267, 0.0], [0.0, 0.0, 11.267]], "sites_fractional": [["Mg", 0.7379, 0.5222, 0.3448], ["Mg", 0.6869, 0.4795, 0.0395], ["O", 0.3358, 0.7023, 0.0516], ["Mg", 0.8839, 0.7815, 0.9948], ["O", 0.6155, 0.4632, 0.2143], ["O", 0.3872, 0.0395, 0.0237], ["O", 0.1403, 0.2515, 0.6315], ["Mg", 0.6163, 0.9276, 0.8898], ["Mg", 0.178, 0.7705, 0.9717], ["O", 0.3766, 0.3223, 0.2755], ["Mg", 0.4577, 0.39, 0.1386], ["O", 0.4099, 0.0803, 0.3168], ["Mg", 0.0326, 0.123, 0.9103], ["O", 0.7416, 0.489, 0.867], ["O", 0.7312, 0.3917, 0.4865], ["O", 0.258, 0.7443, 0.4626], ["Mg", 0.8018, 0.1558, 0.6956], ["Si", 0.4156, 0.4809, 0.8966], ["O", 0.5077, 0.8125, 0.9539], ["Mg", 0.1067, 0.2668, 0.4523], ["O", 0.4195, 0.6032, 0.8254], ["O", 0.0692, 0.4999, 0.8117], ["O", 0.2607, 0.8431, 0.8381], ["O", 0.8025, 0.1021, 0.5254], ["Si", 0.6824, 0.0876, 0.438], ["Si", 0.7808, 0.3662, 0.8071], ["O", 0.9664, 0.3877, 0.4784], ["O", 0.4333, 0.7142, 0.6182], ["Mg", 0.4258, 0.5384, 0.6586], ["O", 0.3661, 0.1721, 0.6759], ["O", 0.1365, 0.8993, 0.0806], ["Mg", 0.7235, 0.647, 0.7645], ["Mg", 0.1276, 0.4319, 0.9646], ["Si", 0.606, 0.4411, 0.538], ["O", 0.9076, 0.855, 0.4345], ["Mg", 0.9685, 0.5748, 0.1295], ["O", 0.2138, 0.1507, 0.2164], ["O", 0.9113, 0.9701, 0.9252], ["Mg", 0.8591, 0.7688, 0.5855], ["Mg", 0.3518, 0.9988, 0.8446], ["O", 0.377, 0.9252, 0.4966], ["O", 0.94, 0.883, 0.704], ["O", 0.1343, 0.4045, 0.3311], ["Mg", 0.6269, 0.6813, 0.5202], ["O", 0.7533, 0.8557, 0.1107], ["Mg", 0.0313, 0.3343, 0.7566], ["O", 0.7712, 0.3292, 0.1001], ["Mg", 0.8465, 0.2609, 0.4369], ["O", 0.7036, 0.1975, 0.3478], ["O", 0.521, 0.2287, 0.1139], ["O", 0.9855, 0.4149, 0.0613], ["O", 0.802, 0.6264, 0.4832], ["Si", 0.0216, 0.6319, 0.7788], ["Mg", 0.1208, 0.8682, 0.7348], ["O", 0.6834, 0.2704, 0.7633], ["Mg", 0.4965, 0.9288, 0.3293], ["O", 0.2768, 0.2127, 0.4444], ["O", 0.1416, 0.5934, 0.09], ["O", 0.768, 0.8042, 0.8627], ["Mg", 0.6505, 0.2839, 0.2131], ["Mg", 0.0395, 0.126, 0.2261], ["Mg", 0.3178, 0.3165, 0.5912], ["O", 0.5222, 0.456, 0.9861], ["Mg", 0.2872, 0.9922, 0.159], ["O", 0.7399, 0.0073, 0.7626], ["Mg", 0.8107, 0.0293, 0.0626], ["Mg", 0.4036, 0.0949, 0.5255], ["O", 0.8937, 0.627, 0.7082], ["O", 0.5622, 0.5333, 0.4339], ["Si", 0.7118, 0.7225, 0.1462], ["O", 0.7406, 0.7073, 0.285], ["O", 0.3548, 0.5492, 0.2237], ["O", 0.461, 0.1851, 0.8869], ["O", 0.1347, 0.9272, 0.301], ["O", 0.2935, 0.4843, 0.54], ["O", 0.4182, 0.8678, 0.1855], ["O", 0.1137, 0.697, 0.6871], ["O", 0.5773, 0.0794, 0.5361], ["O", 0.7923, 0.6311, 0.0677], ["O", 0.9882, 0.161, 0.3866], ["Si", 0.8444, 0.9164, 0.8048], ["Mg", 0.2936, 0.2332, 0.8314], ["O", 0.4925, 0.9347, 0.7637], ["Si", 0.5045, 0.1281, 0.0129], ["Mg", 0.5143, 0.607, 0.2863], ["Si", 0.3924, 0.7798, 0.498], ["O", 0.1343, 0.2742, 0.8923], ["O", 0.6343, 0.057, 0.0076], ["O", 0.0196, 0.7147, 0.9015], ["Si", 0.11, 0.1155, 0.6776], ["Si", 0.3214, 0.1932, 0.3044], ["O", 0.6226, 0.5379, 0.6479], ["O", 0.1771, 0.062, 0.7957], ["O", 0.3806, 0.3876, 0.7911], ["O", 0.3043, 0.4718, 0.0028], ["O", 0.5661, 0.6966, 0.1385], ["O", 0.9142, 0.5153, 0.2856], ["O", 0.498, 0.7565, 0.3998], ["Si", 0.8972, 0.3054, 0.0403], ["Si", 0.0489, 0.8815, 0.1952], ["Mg", 0.5141, 0.2529, 0.7351], ["Mg", 0.2023, 0.9104, 0.4524], ["O", 0.9811, 0.7525, 0.1935], ["O", 0.0531, 0.6023, 0.4393], ["Si", 0.2808, 0.5794, 0.1046], ["O", 0.9506, 0.1738, 0.0731], ["Mg", 0.2983, 0.4498, 0.3638], ["O", 0.9359, 0.9776, 0.1968], ["Mg", 0.1822, 0.6187, 0.5501], ["Mg", 0.6138, 0.9423, 0.6469], ["Mg", 0.8059, 0.8871, 0.2925], ["Mg", 0.9192, 0.6925, 0.3641], ["O", 0.5022, 0.353, 0.5803], ["O", 0.6688, 0.9687, 0.3566], ["O", 0.9755, 0.1386, 0.7298], ["O", 0.8713, 0.37, 0.6948], ["O", 0.6921, 0.7888, 0.635], ["Mg", 0.9552, 0.0145, 0.4825], ["O", 0.8735, 0.2903, 0.8964], ["Si", 0.458, 0.7822, 0.08], ["O", 0.1148, 0.0078, 0.577], ["Mg", 0.8597, 0.4956, 0.5794], ["Mg", 0.4177, 0.7745, 0.7933], ["Si", 0.0206, 0.4771, 0.378]]}, "structure_after_r2scan": {"lattice_angstrom": [[11.057, -0.119, -0.116], [-0.119, 11.324, -0.163], [-0.116, -0.163, 11.451]], "sites_fractional": [["Mg", 0.741, 0.5189, 0.3426], ["Mg", 0.6875, 0.4731, 0.0357], ["O", 0.3356, 0.7047, 0.0544], ["Mg", 0.8802, 0.7778, 0.9931], ["O", 0.6195, 0.4628, 0.2148], ["O", 0.3895, 0.0381, 0.0211], ["O", 0.1384, 0.251, 0.6309], ["Mg", 0.6165, 0.9283, 0.8884], ["Mg", 0.177, 0.7739, 0.9829], ["O", 0.3853, 0.322, 0.2813], ["Mg", 0.4572, 0.391, 0.142], ["O", 0.4124, 0.0816, 0.3259], ["Mg", 0.0275, 0.1282, 0.9035], ["O", 0.7362, 0.484, 0.8628], ["O", 0.7272, 0.3943, 0.4784], ["O", 0.2564, 0.7425, 0.4623], ["Mg", 0.7992, 0.1458, 0.6873], ["Si", 0.4148, 0.4823, 0.8962], ["O", 0.5098, 0.8152, 0.957], ["Mg", 0.1083, 0.2751, 0.453], ["O", 0.4274, 0.603, 0.8271], ["O", 0.0681, 0.5021, 0.8114], ["O", 0.2589, 0.8448, 0.8516], ["O", 0.8133, 0.1032, 0.5169], ["Si", 0.686, 0.0863, 0.437], ["Si", 0.781, 0.3636, 0.8024], ["O", 0.9681, 0.3937, 0.4791], ["O", 0.4287, 0.7146, 0.6205], ["Mg", 0.4281, 0.5409, 0.6613], ["O", 0.3639, 0.1704, 0.672], ["O", 0.1432, 0.8983, 0.1014], ["Mg", 0.7207, 0.6455, 0.7622], ["Mg", 0.1222, 0.435, 0.9604], ["Si", 0.5987, 0.4364, 0.5299], ["O", 0.9008, 0.8558, 0.4342], ["Mg", 0.9682, 0.5745, 0.1353], ["O", 0.2197, 0.1484, 0.2152], ["O", 0.9124, 0.9708, 0.9261], ["Mg", 0.8576, 0.7738, 0.5837], ["Mg", 0.3518, 0.9999, 0.8465], ["O", 0.3843, 0.9234, 0.4994], ["O", 0.9421, 0.8784, 0.7106], ["O", 0.1408, 0.4129, 0.3376], ["Mg", 0.626, 0.6757, 0.5191], ["O", 0.7527, 0.8495, 0.1106], ["Mg", 0.0314, 0.3344, 0.7527], ["O", 0.7678, 0.3248, 0.0951], ["Mg", 0.8478, 0.2632, 0.4358], ["O", 0.7005, 0.1947, 0.3477], ["O", 0.5185, 0.2308, 0.1109], ["O", 0.9857, 0.4157, 0.0627], ["O", 0.7988, 0.6264, 0.4811], ["Si", 0.022, 0.6328, 0.78], ["Mg", 0.1189, 0.8677, 0.7496], ["O", 0.6853, 0.2615, 0.7581], ["Mg", 0.4944, 0.9266, 0.3362], ["O", 0.2767, 0.2175, 0.4436], ["O", 0.1393, 0.5981, 0.0935], ["O", 0.765, 0.8027, 0.8623], ["Mg", 0.6516, 0.2821, 0.2139], ["Mg", 0.0411, 0.1357, 0.2185], ["Mg", 0.3174, 0.3165, 0.5946], ["O", 0.5181, 0.4535, 0.9893], ["Mg", 0.298, 0.997, 0.1564], ["O", 0.7399, 0.002, 0.7611], ["Mg", 0.8136, 0.0289, 0.0637], ["Mg", 0.408, 0.0992, 0.5221], ["O", 0.8919, 0.6273, 0.7078], ["O", 0.5435, 0.5254, 0.4312], ["Si", 0.7115, 0.7167, 0.1442], ["O", 0.7364, 0.7013, 0.2818], ["O", 0.3577, 0.5444, 0.2172], ["O", 0.4597, 0.1808, 0.884], ["O", 0.1167, 0.9343, 0.3239], ["O", 0.2934, 0.4838, 0.5473], ["O", 0.4264, 0.8728, 0.1853], ["O", 0.1177, 0.6973, 0.6934], ["O", 0.5854, 0.0776, 0.5389], ["O", 0.7928, 0.6268, 0.0663], ["O", 0.9895, 0.1727, 0.3744], ["Si", 0.8441, 0.9133, 0.8061], ["Mg", 0.2921, 0.2323, 0.8267], ["O", 0.4891, 0.931, 0.7656], ["Si", 0.5065, 0.1296, 0.0095], ["Mg", 0.5201, 0.6079, 0.2835], ["Si", 0.3938, 0.7778, 0.5002], ["O", 0.1343, 0.2765, 0.8884], ["O", 0.6382, 0.0605, 0.0052], ["O", 0.0192, 0.7167, 0.9022], ["Si", 0.1072, 0.1147, 0.6741], ["Si", 0.3254, 0.1947, 0.3088], ["O", 0.6195, 0.5355, 0.6398], ["O", 0.1768, 0.0606, 0.79], ["O", 0.382, 0.3865, 0.7899], ["O", 0.2985, 0.4803, 0.9939], ["O", 0.563, 0.6923, 0.1345], ["O", 0.9166, 0.5145, 0.2871], ["O", 0.4987, 0.7528, 0.4032], ["Si", 0.8956, 0.3052, 0.0368], ["Si", 0.0469, 0.885, 0.2068], ["Mg", 0.514, 0.2492, 0.7346], ["Mg", 0.203, 0.9072, 0.462], ["O", 0.9779, 0.7552, 0.2017], ["O", 0.0515, 0.608, 0.4464], ["Si", 0.2808, 0.5813, 0.103], ["O", 0.9505, 0.1756, 0.0675], ["Mg", 0.313, 0.4524, 0.3713], ["O", 0.9343, 0.9813, 0.1975], ["Mg", 0.1853, 0.6206, 0.5564], ["Mg", 0.6069, 0.9364, 0.6465], ["Mg", 0.8014, 0.8823, 0.2909], ["Mg", 0.9188, 0.6944, 0.3669], ["O", 0.5016, 0.3423, 0.5756], ["O", 0.6683, 0.9667, 0.3562], ["O", 0.9736, 0.1395, 0.7293], ["O", 0.8698, 0.3728, 0.6916], ["O", 0.6891, 0.7862, 0.6348], ["Mg", 0.9689, 0.0171, 0.451], ["O", 0.8754, 0.2936, 0.8935], ["Si", 0.4614, 0.7848, 0.0804], ["O", 0.1112, 0.0126, 0.5702], ["Mg", 0.8568, 0.4982, 0.5791], ["Mg", 0.4134, 0.7739, 0.8001], ["Si", 0.0239, 0.4819, 0.3819]]}, "run_times": ["r²SCAN and HSE06 on the channel's crystal in our DFT code (8 atoms): 26 s on 16 vCPUs (Intel Xeon).", "melt, quench and vibrations of the glass with PET-MAD, 6 runs (124 atoms): 2,793 to 3,827 s each on 4 vCPUs (AMD EPYC).", "r²SCAN relaxation of the glass in our DFT code, 6 runs (124 atoms): 147 to 289 s each on 16 vCPUs (AMD EPYC, Intel Xeon).", "levels of the glass in our DFT code, once with HSE06 and twice with dielectric-dependent PBE0, 6 runs (124 atoms): 283 to 440 s each on 16 vCPUs (AMD EPYC, Intel Xeon).", "melt and quench of the insulator on the channel with PET-MAD, 10 runs (242 atoms): 721 to 1,336 s each on 16 vCPUs (AMD EPYC, Intel Xeon).", "r²SCAN relaxation of the stack in our DFT code, 10 runs (242 atoms): 90 to 285 s each on 16 vCPUs (AMD EPYC, Intel Xeon)."]}